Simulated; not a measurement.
{"formula": "TlMnNpSe3", "space_group": "P2_1/m", "property": "electric field gradients and quadrupole couplings", "method": {"name": "r²SCAN+rVV10", "program": "dft", "known_error": "In our tests on 74 crystals, none a known magnet or with a U, 83 quadrupole couplings lay typically 10% from the measured ones, but small ones can be far off, and in four salts with nearly degenerate d orbitals Fe's Mössbauer splittings were mostly 1.6 to 3 times too large."}, "notes": ["The gradients are for atoms at rest. Vzz is the tensor's principal value of largest size. A coupling is the size of eQVzz/h, for the isotope's tabulated quadrupole moment Q (Stone, IAEA, INDC(NDS)-0833, 2021). A site's number counts its element's sites in the structure's order.", "Spin–orbit coupling is left out, which can move the gradients at and beside Tl and Np. In our tests it moved some heavy elements' by next to nothing, and Bi's in Bi₂Se₃ by over half.", "We haven't compared a gradient at Tl with measurement, so the known error doesn't cover it.", "The gradients are those of the magnetic state, whose order, uneven filling of the orbitals or slight distortion can give a site a gradient or an asymmetry that the structure's symmetry forbids. Where it makes a site's atoms differ, the largest is given. An NQR line leaves out the hyperfine field of that order, which would split it.", "The remaining notes are on the crystal's structure and ground state.", "A partly filled 5f shell has several states in r²SCAN, and a calculation can end in one that is up to 0.1 eV per atom above the lowest, with another gap and another ranking of the magnetic orders.", "The ground state's moments on neptunium are the spins alone, without the orbital moments that spin–orbit coupling brings. The real moments on neptunium, and their order, may be quite different, or they may vanish.", "r²SCAN puts the filled 5f levels of neptunium too high and the empty ones too low, so the real gap may be much wider than r²SCAN's.", "With spin–orbit coupling a gap in r²SCAN+rVV10 is usually too narrow, so it needn't be nearer the real one than the gap without.", "r²SCAN+rVV10 can choose the wrong magnetic order, or give one to a crystal that really has none."], "caution": "Some of these results are doubtful; see the notes after them.", "structure": {"cell": {"a": 9.022, "b": 4.22, "c": 9.531, "beta": 104.17}, "sites": [["Tl", "2e", 0.1948, 0.25, 0.2197], ["Mn", "2e", 0.0778, 0.25, 0.6008], ["Np", "2e", 0.6689, 0.25, 0.1477], ["Se", "2e", 0.1101, 0.25, 0.868], ["Se", "2e", 0.5502, 0.25, 0.8358], ["Se", "2e", 0.7998, 0.25, 0.4715]], "relaxed_in": "r²SCAN+rVV10", "starting_structure": "a calculated one from the Alexandria database"}, "values": {"sites": {"Tl": {"Vzz_1e21_V_per_m2": 4.33, "asymmetry": 0.65}, "Mn": {"Vzz_1e21_V_per_m2": 2.09, "asymmetry": 0.81, "Vzz_axis": "at 63° to its shortest bond (to Se)", "isotope": "55Mn", "quadrupole_coupling_size_MHz": 16.6, "highest_NQR_line_MHz": 4.54}, "Np": {"Vzz_1e21_V_per_m2": null}, "Se1": {"Vzz_1e21_V_per_m2": 7.75, "asymmetry": 0.15}, "Se2": {"Vzz_1e21_V_per_m2": -2.6, "asymmetry": 0.84}, "Se3": {"Vzz_1e21_V_per_m2": -5.13, "asymmetry": 0.63}}}, "ground_state": {"method": "r²SCAN+rVV10", "program": "dft", "energy_above_hull_meV_per_atom": 33, "magnetic_order": "antiferromagnetic"}, "notes_on_the_results": {"notes": ["In 10²¹ V/m², Vzz comes out as +12.0 (asymmetry 0.00) at Np. That isn't given as a value, since the f shell may be partly filled, and this calculation can't be relied on for which of its orbitals are filled.", "By Löwdin's projections, Mn's d orbitals hold 5.45 electrons, and dxy + dx²−y² − (dxz + dyz)/2 − dz² is +0.04, with z along the axis of Vzz. These counts move charge from anions to cations, so they compare only between sites with like neighbours, and to about 0.03 electron. A positive imbalance makes Vzz more positive, but uneven p orbitals, which aren't counted, often outweigh it.", "Where the asymmetry is near 1, Vzz's sign and axis say little.", "The remaining notes are on the crystal's structure and ground state.", "The ground state's band edges weren't searched for again with spin–orbit coupling, so its gap with that may be too wide."]}, "run_times": {"this_property": ["r²SCAN+rVV10 single point with electric field gradients (24 atoms, 60 k-points, spin-polarised): 99 s on 16 vCPUs (Intel Xeon).", "r²SCAN+rVV10 single point (24 atoms, 60 k-points, spin-polarised): 2.6 min on 16 vCPUs (Intel Xeon).", "Together these used 67 vCPU-minutes."]}}